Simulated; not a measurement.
{"formula": "BaTiO3", "space_group": "P4mm", "property": "point defect", "of": {"defect": "Hf on Ti's site"}, "method": {"name": "HSE06 supercell at one k-point, with the atoms relaxed from where r²SCAN left them after a search in PBEsol, and corrected for its size, with r²SCAN's changes of energy in a larger supercell of 130 atoms", "program": "VASP 6.6.1, with our DFT code for the band gap and the permittivities, and pydefect 0.10.1 for the correction", "known_error": "Twelve levels of V to Ni in five semiconductors, none an oxide or halide, lay 0.2 eV too near the valence band on average and up to 0.75; those tests had no larger supercell, no relaxation in the hybrid and no 4d or 5d guest. This method failed a later check on impurities of many sorts, though it would have passed without the cases in Ge. It missed 11 of 52 measured levels, and we allowed at most a fifth. With each missed one put at a band edge, it was off by 17% of the gap on average, and a guess of mid-gap by 24%. That leaves out 54 more, which it hadn't settled or hadn't been run for. Of the 33 in hosts other than Ge it missed 2, and was off by 9%, against that guess's 24%."}, "notes": ["Charges from +2 to −2 were calculated, in a supercell of 60 atoms whose images lie 9.8 Å apart. There, at one mean-value k-point, away from Γ, VASP relaxed 19 defect structures with PBEsol, and then, with r²SCAN, the best at each charge that the defect held. A relaxation stops, often at its first step in the second functional, once it is predicted to gain under 4 meV more in the first or 8 meV in the second, and that gain is counted. One that runs out of steps may have up to 50 meV left. The size correction (after Kumagai and Oba) uses a static permittivity taken as 21 to over 200 by axis. In our DFT code's perturbation theory with r²SCAN a polar vibration is imaginary, at 129i cm⁻¹, so the crystal has no static permittivity of its own, and that vibration is taken as real and very soft.", "Where Hf has a partly filled d or f shell, its levels are less sure, since its starting structures and spins come from semilocal functionals, and a hybrid too can misplace such a shell.", "An electron that might trap itself beside it wasn't sought. Only the nearest neighbours are listed, so longer bonds may be left out.", "In such a compound of Ti, HSE06's gap may be too wide as well as too narrow, and the levels' depths err with it.", "Spin–orbit coupling is left out, though it is strong in the 5d shell of Hf, so any level or spin that involves that shell is less sure.", "The remaining notes are on the crystal's structure and ground state.", "The gap in r²SCAN is typically 20 to 30% too narrow, by our tests."], "caution": "Some of these results are doubtful; see the notes after them.", "structure": {"cell": {"a": 3.972, "c": 4.113}, "sites": [["Ba", "1a", 0, 0, 0], ["Ti", "1b", 0.5, 0.5, 0.4819], ["O", "1b", 0.5, 0.5, 0.0391], ["O", "2c", 0.5, 0, 0.5222]], "relaxed_in": "r²SCAN", "starting_structure": "a measured one from the Crystallography Open Database"}, "values": {"host_band_gap_eV": 3.35, "stable_charges": null, "transition_levels": [{"charges": "+1/0", "above_valence_band_eV": null, "below_conduction_band_eV": null}]}, "ground_state": {"method": "r²SCAN", "program": "our DFT code", "energy_above_hull_meV_per_atom": 0, "magnetic_order": "none"}, "notes_on_the_results": {"notes": ["By its imaginary polar vibration the perfect crystal would distort at 0 K, and these numbers are for the undistorted form.", "VASP then relaxed the perfect cell and three of the defect's structures in HSE06, on the same lattice. The perfect cell's atoms moved by up to 0.02 Å, which gained 0.09 eV, and the defect's structures were given the same moves beforehand. The valence-band top is the perfect cell's highest level, moved by r²SCAN's step from its k-point to the true top. The gap of 3.35 eV is HSE06's by our DFT code on r²SCAN's structure, plus the 0.04 eV by which relaxing widened it at the cell's k-point.", "The study in r²SCAN has these doubts. A hole traps itself beside it by 0.24 eV, and in the perfect crystal by perhaps 0.20 eV, so the defect hardly binds it, and the energy and levels at a charge of +1 aren't counted. The hybrid started only from its structures, so a level beside a charge of +1 isn't settled here either.", "With r²SCAN, VASP also relaxed the states that are stable or nearly so in a larger supercell, of 130 atoms whose images lie 12.6 Å apart, and corrected them likewise. That changed their energies by −0.06 eV at +1 and 0.00 eV at 0. HSE06 wasn't run in that cell, and its energies at those charges are given the same changes.", "As the Fermi level rises through the gap, the defect's charge seems to go from +1 to 0. (+1/0) isn't settled, and came out 0.20 eV above the valence-band top and 3.16 eV below the conduction-band bottom. No negative state was found to be stable in the gap.", "Counting from the valence-band top, the study from r²SCAN's energies, in HSE06's gap of 3.31 eV on r²SCAN's structure, has (+1/0) at 0.24 eV. That study's energy at a charge of +1 isn't plain r²SCAN's, whose self-interaction tends to spread a carrier. The trapped hole's energy is taken from its orbital, as calculated in the same structure without that carrier. Not all of that study's levels are settled.", "At a charge of 0, it has 6 O at 2.01 to 2.20 Å, where Ti had 6 O at 1.79 to 2.32 Å. At a charge of +1, with one unpaired electron and 64% of the atoms' spin on one O, it has 6 O at 2.00 to 2.20 Å, where Ti had 6 O at 1.79 to 2.32 Å.", "At a charge of +2 it can rearrange, but the best such structure that was found misses being stable by 0.52 eV where it comes nearest: it has 6 O at 1.94 to 2.07 Å, where Ti had 5 O at 1.79 to 2.00 Å, and lies 0.4 Å off the site, and 2 O atoms have moved 0.6 to 0.7 Å off their sites, and two O have formed a bond of 1.51 Å.", "The defect's own relaxation in HSE06 gained 0.07 eV at +2, 0.04 eV at +1 and 0.03 eV at 0.", "The following capture's numbers are only for information, and aren't settled, since its level isn't. At a charge of +1 the defect can capture an electron from the conduction-band bottom, which frees 3.16 eV. The atoms then move, by 2.0 amu^½ Å in mass-weighted distance, and give 0.94 eV to phonons, so the emission peaks at 2.22 eV. Of that relaxation, 0.24 eV is the correction for the cell's size, mostly for the ions' polarisation beyond it. The motion and its forces are only those within the cell. By the forces that set off that motion, the phonons' mean energy is 59 meV, and so the Huang–Rhys factor is 16. That makes the band 0.55 eV wide at half its height in the cold, and 0.61 eV at 300 K. The two states' parabolas cross 1.3 eV up, which is the classical barrier to capture without light. Any error in HSE06's gap passes into these energies.", "Another form of this crystal is 2 meV per atom lower, so this one may be unstable to a distortion that this supercell can't hold.", "This defect has settled charges or levels only in r²SCAN, so no other functional confirms them."]}, "run_times": {"this_property": ["Our DFT code, r²SCAN single point (5 atoms, 128 k-points): 5 s on 4 vCPUs (AMD EPYC).", "Our DFT code, HSE06 single point (5 atoms, 128 k-points): 11 s on 16 vCPUs (AMD EPYC).", "Our DFT code, r²SCAN single point with band energies (5 atoms, 250 k-points, bands at 4 k-points): 5 s on 4 vCPUs (AMD EPYC).", "Our DFT code, r²SCAN DFPT Γ-point phonons, permittivity and Born charges with their ground state (5 atoms, 250 k-points, further k-points of its own for the field's response): 31 s on 4 vCPUs (Intel Xeon).", "pydefect, finite-size charge corrections, 27 runs: 2 to 6 s each on 4 vCPUs, summing to 79 s.", "Its runs, timed or not, include those on the perfect crystal, and the semilocal search for the defect's structures."]}}